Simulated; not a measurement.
{"formula": "Ag2InBSe4", "space_group": "I-4", "property": "elastic stiffness", "method": {"name": "r²SCAN, from the stresses under small strains with the atoms relaxed, at 0 K", "program": "dft", "known_error": "In our tests of r²SCAN on semiconductors and insulators without moments, the bulk modulus was typically 6% from the measured one (167 crystals), and the shear modulus 4%, mostly too high (57)."}, "notes": ["The remaining notes are on the crystal's structure and ground state.", "r²SCAN puts Cu's and Ag's filled d levels too high, so such a compound's gap is typically 0.6 to 1.1 eV too narrow, and can close."], "caution": "Some of these results are doubtful; see the notes after them.", "structure": {"cell": {"a": 5.929, "c": 10.691}, "sites": [["Ag", "2a", 0, 0, 0], ["Ag", "2c", 0, 0.5, 0.25], ["In", "2b", 0, 0, 0.5], ["B", "2d", 0, 0.5, 0.75], ["Se", "8g", 0.2073, 0.2938, 0.8573]], "relaxed_in": "r²SCAN", "starting_structure": "a calculated one, made by putting other elements into a structure from the Materials Project or the Crystallography Open Database and relaxing it with the learned potential PET-OMat"}, "values": {"bulk_modulus_GPa": null, "shear_modulus_GPa": null, "young_modulus_GPa": null, "poisson_ratio": null, "elastically_stable": null, "elastic_constants_GPa": null, "density_g_per_cm3": 5.81}, "ground_state": {"method": "r²SCAN", "program": "dft", "energy_above_hull_meV_per_atom": 32, "magnetic_order": "none"}, "notes_on_the_results": {"notes": ["A strain of about 1% moves atoms by up to 0.18 Å, too far for the stresses to be taken as linear in it, so there are no reliable elastic constants. The crystal is very soft along that motion, or unstable. Atoms of the site Ag2, counting that element's sites in the structure's order, move furthest, one of them roughly along [1−10], under the strain ε₃ = −1%, ε₄ = −1.5%, ε₆ = −1.5% (x along a and y in the plane of a and b).", "A linear fit to the stresses all the same gives, in GPa, C₁₁ = 81.9, C₁₂ = 52.5, C₁₃ = 50.1, C₃₃ = 65.1, C₄₄ = 9.4, C₆₆ = 20.5, C₁₆ = 1.2 (atoms relaxed under strains of about 1%, x along a and y in the plane of a and b). Hill's mean of those gives a bulk modulus of 58.7 GPa and a shear modulus of 12.4 GPa. These numbers may be far off, and don't count as results."]}, "run_times": {"this_property": ["r²SCAN relaxation in a fixed cell for the elastic constants, 4 runs (8 atoms, 300 k-points): from 25 s (4 steps) to 74 s (7 steps) on 16 vCPUs (AMD EPYC), summing to 3.2 min."]}}